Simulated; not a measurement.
{"formula": "Y2Ag2Au", "space_group": "I4/mmm", "property": "Mössbauer parameters", "of": {"nucleus": "197Au"}, "method": {"name": "r²SCAN", "program": "dft", "known_error": "Those of linear gold(I) were 11 to 38% too small, and those of square-planar gold(III) up to 1.9 mm/s off, most of all where the measured one is near zero."}, "notes": ["Spin–orbit coupling is left out, which can move the gradients at and beside Au. In our tests it moved some heavy elements' by next to nothing, and Bi's in Bi₂Se₃ by over half.", "The line was fitted to shifts from −1.47 to +2.45 mm/s, so one outside that range may be further off."], "structure": {"cell": {"a": 3.642, "c": 16.557}, "sites": [["Y", "4e", 0, 0, 0.3951], ["Ag", "4e", 0, 0, 0.2092], ["Au", "2a", 0, 0, 0]], "relaxed_in": "r²SCAN", "starting_structure": "a calculated one from the Alexandria database"}, "values": {"sites": {"Au": {"isomer_shift_mm_per_s": null, "quadrupole_splitting_mm_per_s": -0.76, "Vzz_1e21_V_per_m2": -7.12, "asymmetry": 0, "Vzz_axis": "along c (towards a neighbouring Ag)"}}}, "ground_state": {"method": "r²SCAN", "program": "dft", "energy_above_hull_meV_per_atom": 35, "magnetic_order": "none"}, "notes_on_the_results": {"notes": ["The parameters are for atoms at rest. Velocities are for the γ ray of 77.3 keV. The splitting has the sign of eQVzz, for the ground level's tabulated quadrupole moment Q of +547 mb (Stone, IAEA, INDC(NDS)-0833, 2021).", "At Au the isomer shift comes out as +5.81 mm/s.", "By Löwdin's projections in the DFT code, Au's d orbitals hold 9.59 electrons, and dxy + dx²−y² − (dxz + dyz)/2 − dz² is 0.00, with z along the axis of Vzz. These counts move charge from anions to cations, so they compare only between sites with like neighbours, and to about 0.03 electron. A positive imbalance makes Vzz more positive, but uneven p orbitals, which aren't counted, often outweigh it.", "The isomer shift is against a source in Pt, from the density at the nucleus by a straight line that is fitted to the measured shifts of 12 sites. It misses those by nearly a fifth of their range, so the shift isn't given as a value."]}, "run_times": {"this_property": ["r²SCAN single point with electric field gradients (5 atoms, 3,888 k-points): 80 s on 4 vCPUs (Intel Xeon).", "r²SCAN single point with electric field gradients on a coarser k-mesh as a check (5 atoms, 1,944 k-points): 16 s on 4 vCPUs (Intel Xeon).", "r²SCAN single point (5 atoms, 800 k-points): 13 s on 4 vCPUs (AMD EPYC).", "Together these used 7.3 vCPU-minutes."]}}